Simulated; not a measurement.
{"formula": "Ta5B6", "space_group": "Cmmm", "property": "dilute substitutional solute", "of": {"solute": "Cu"}, "method": {"name": "r²SCAN supercell, relaxed in a fixed cell and corrected for its strain", "program": "dft", "known_error": "In pure non-magnetic metals, plain r²SCAN missed 22 measured heats of solution by 0.13 eV on average and up to 0.5, 32 changes of volume by 0.6 Å³ and up to 3.8, with transition metals' the worst, and 18 bindings with a vacancy by 0.07 eV and up to 0.2, and all three heats at saturation were 0.3 to 0.7 eV too high; no compound was checked."}, "notes": ["One atom of Cu took the place of one of B or Ta in a supercell of 99 atoms that repeats every 9.4 Å, and the atoms were relaxed in the fixed cell. Each of six unlike sites was calculated.", "An element's sites are numbered in the order in which the structure lists them.", "The values leave out spin–orbit coupling."], "structure": {"cell": {"a": 3.142, "b": 22.657, "c": 3.288}, "sites": [["Ta", "2a", 0, 0, 0], ["Ta", "4i", 0, 0.3857, 0], ["Ta", "4j", 0, 0.1943, 0.5], ["B", "4i", 0, 0.2733, 0], ["B", "4j", 0, 0.0825, 0.5], ["B", "4j", 0, 0.4604, 0.5]], "relaxed_in": "r²SCAN", "starting_structure": "a measured one from the Crystallography Open Database"}, "values": {"replaces": "B", "site": ["B", "4j", 0, 0.0825, 0.5], "heat_of_solution_from_its_element_eV": 1.47, "chemical_potential_of_the_replaced_atom_for_that_heat_from_its_element_eV": -0.49, "heat_of_solution_at_saturation_eV": 1.47, "change_of_volume_Å3_per_solute_atom": 7.5}, "ground_state": {"method": "r²SCAN", "program": "dft", "energy_above_hull_meV_per_atom": 0, "magnetic_order": "none"}, "notes_on_the_results": {"notes": ["Its heat of solution on B2 is 1.47 eV, counted from fcc Cu (space group Fm-3m). That is for the growth of the host that favours the solute most, with a chemical potential, counted from the element at 0 K, of −0.49 eV for B, in equilibrium with solid TaB from the Materials Project. The heat would be 1.47 eV on B3, 1.73 eV on Ta2, 1.76 eV on Ta3, 1.83 eV on B1 and 2.06 eV on Ta1, in the growth that favours each. So those differences needn't be site preferences. The Cu prefers the site of B2 to that of Ta2 by 0.29 eV where the host is grown poorest in B, and the site of B2 to that of Ta2 by 0.23 eV where it is poorest in Ta. None of the compounds of Cu that were calculated would form first in that growth, so the heat at saturation is the same. The higher the heat at saturation, the less dissolves.", "With the Cu on B2, relaxing moves the nearest atoms: 2 B by 0.11 Å outwards. The Cu stays on the site, and as nearest neighbours has 2 B at 1.96 Å. By the cell's stress and the host's bulk modulus, each atom of Cu would swell the crystal by 7.5 Å³, or 70% of a mean atom's volume. For the fixed cell's strain, 0.03 eV has been taken off its energy there. For a large misfit, larger cells changed the heats by up to 0.2 eV in our three tests, and may change them by more. The Cu has next to no moment.", "On B3 the Cu would change the volume by +7.7 Å³, and has 3 B at 1.91 to 1.98 Å. On Ta2 it would change the volume by −2.7 Å³, and has 7 B at 2.33 to 2.62 Å. On Ta3 it would change the volume by −2.8 Å³, and has 7 B at 2.37 to 2.65 Å. On B1 it would change the volume by +7.5 Å³, and has 2 B at 2.02 Å.", "No site between the atoms was calculated. Each cell was relaxed again after the Cu had been pushed 0.3 Å off its place, so that no symmetry could hold it. That lowered the cell's energy by 0.05 eV for the lone Cu on Ta1, and the results above are for that form. A lower form may still have been missed. Zero-point motion and the entropy of vibrations are left out."]}, "run_times": {"this_property": ["Choice of a supercell: 3 s on 16 vCPUs (AMD EPYC).", "r²SCAN single point, 17 runs: from 28 s (11 atoms, 1,296 k-points) to 5.3 min (99 atoms, 144 k-points) on 16 vCPUs (AMD EPYC), summing to 34 min.", "r²SCAN relaxation in a fixed cell, 19 runs (99 atoms, 3×3×3 k-mesh): from 32 s (4 steps) to 2.4 min (6 steps) on 16 vCPUs (AMD EPYC), summing to 25 min.", "Together these used 16 vCPU-hours.", "Its runs, timed or not, include those on the perfect crystal, but not any shared ones behind its elements' energies and its competing phases."]}}